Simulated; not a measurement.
{"formula": "SrCaMgP2", "space_group": "Cmc2_1", "property": "dielectric response", "method": {"name": "r²SCAN perturbation theory for the field, and r²SCAN+rVV10 finite displacements for the vibrations, at 0 K", "program": "dft", "known_error": "In our tests against measurements, in r²SCAN, electronic permittivities of main-group and closed-shell compounds were typically 4% too high (65 crystals), and static ones under 20 were 4% off (85, mostly measured at room temperature)."}, "notes": ["In our tests on crystals that have gaps under 1.5 eV and no Pb or Bi, the electronic permittivity was up to 40% off.", "The indices and the reflectance, at normal incidence, hold well below the gap and above the vibrations, and the polarisability is by Clausius and Mossotti's relation. A single permittivity is a mean over directions, and the single index and the reflectance follow from the mean electronic permittivity. The principal indices are listed lowest first, and the birefringence is their spread.", "Tensors have x along a and y in the plane of a and b, and a Born tensor is that of the atom at its site's listed position, with a row for each direction of the field. An element's sites are numbered in the structure's order.", "The listed frequencies are harmonic, at Γ and transverse, with each degenerate set given once. Stability away from Γ wasn't calculated.", "The static permittivity is for a cell that keeps its shape, so it leaves out any part from a piezoelectric strain.", "The remaining notes are on the crystal's structure and ground state.", "The gap in r²SCAN+rVV10 is typically 20 to 30% too narrow, by our tests."], "values": {"static_permittivity": 14.6, "electronic_permittivity": 7.09, "ionic_permittivity": 7.48, "refractive_index": 2.66, "principal_refractive_indices": [2.65, 2.665, 2.671], "birefringence": 0.021, "reflectance_below_the_gap": 0.206, "electronic_polarisability_Å3_per_formula_unit": 19.7, "static_permittivity_tensor": [[13.7, 0, 0], [0, 14.3, 0], [0, 0, 15.7]], "electronic_permittivity_tensor": [[7.13, 0, 0], [0, 7.02, 0], [0, 0, 7.1]], "born_charges_e": [{"site": "Sr", "mean": 2.42, "tensor": [[2.27, 0, 0], [0, 2.91, 0.27], [0, 0.29, 2.08]]}, {"site": "Ca", "mean": 2.06, "tensor": [[2.34, 0, 0], [0, 1.65, 0.17], [0, 0.15, 2.2]]}, {"site": "Mg", "mean": 1.65, "tensor": [[1.8, 0, 0], [0, 1.53, 0.11], [0, -0.02, 1.63]]}, {"site": "P1", "mean": -3.04, "tensor": [[-3.1, 0, 0], [0, -3.24, 0.1], [0, -0.02, -2.78]]}, {"site": "P2", "mean": -3.09, "tensor": [[-3.31, 0, 0], [0, -2.85, -0.32], [0, -0.15, -3.13]]}], "infrared_active_frequencies_cm-1": [91, 104, 107, 115, 146, 150, 166, 185, 195, 202, 208, 213, 234, 243, 249, 250, 266, 280, 294, 313, 334, 352], "permittivity_that_each_adds": [0.8, 0.0, 0.29, 0.03, 0.05, 0.1, 1.24, 0.76, 0.1, 0.11, 0.17, 0.02, 1.38, 0.32, 0.59, 0.22, 0.43, 0.06, 0.0, 0.39, 0.04, 0.4], "other_optical_frequencies_cm-1": [93, 169, 179, 207, 352], "highest_polar_longitudinal_frequency_cm-1": 394}, "structure": {"cell": {"a": 4.263, "b": 16.576, "c": 6.967}, "sites": [["Sr", "4a", 0, 0.2002, 0], ["Ca", "4a", 0, 0.0303, 0.3127], ["Mg", "4a", 0, 0.4048, 0.1521], ["P", "4a", 0, 0.1683, 0.5574], ["P", "4a", 0, 0.4431, 0.5201]], "relaxed_in": "r²SCAN+rVV10", "starting_structure": "a calculated one from the Open Quantum Materials Database"}, "ground_state": {"method": "r²SCAN+rVV10", "program": "dft", "energy_above_hull_meV_per_atom": 0, "magnetic_order": "none"}, "notes_on_the_results": {"notes": ["Of the 7.48 that the ions add to the mean permittivity, 1.38 comes from the vibration at 234 cm⁻¹ (kinetic energy 63% P and 36% Ca), 1.24 from that at 166 cm⁻¹ (54% Sr and 33% P) and 0.80 from that at 91 cm⁻¹ (64% Sr, 16% P, 10% Mg and 10% Ca). The polar vibrations' mean frequency, weighted by what each adds and taken over inverse squares, is 168 cm⁻¹.", "The lowest optical vibration's kinetic energy is 64% Sr, 16% P, 10% Mg and 10% Ca, and the highest one's 60% Mg and 40% P."]}, "run_times": {"this_property": ["r²SCAN+rVV10 finite-difference Γ-point phonons with their ground state (10 atoms, 60 k-points): 51 s on 16 vCPUs (AMD EPYC).", "r²SCAN DFPT permittivity and Born charges with their ground state (10 atoms, 60 k-points, 270-point k-mesh for the density and further k-points of its own for the field's response): 49 s on 16 vCPUs (AMD EPYC).", "Together these used 27 vCPU-minutes."]}}